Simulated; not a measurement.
{"formula": "Ag3SnTe4", "space_group": "I-42m", "property": "Bader charges", "method": {"name": "r²SCAN+rVV10, with Bader's analysis of the density", "program": "our DFT code", "known_error": "In our tests on over 100 crystals, our DFT code's and VASP's mean charges of an element differed by 0.01 e in the median, and by about 0.3 e at most, in perchlorates, where our DFT code's match a calculation with all the electrons."}, "notes": ["A Bader charge is not an oxidation state: in a salt it's usually smaller, and in an alloy it also counts how the atoms share the space.", "Our own script averages the atoms' charges, and gives any maximum of the density on a bond between two like atoms of a non-metal or metalloid to those atoms.", "Electrons between the atoms, as in an electride, count as an atom's unless the density has a maximum there.", "The values leave out spin–orbit coupling."], "values": {"mean_charges_e": {"Ag": 0.13, "Sn": 0.79, "Te": -0.29}, "mean_basin_volumes_Å3": {"Ag": 24.9, "Sn": 26.6, "Te": 38.9}}, "structure": {"cell": {"a": 6.314, "c": 12.888}, "sites": [["Ag", "2a", 0, 0, 0], ["Ag", "4d", 0, 0.5, 0.25], ["Sn", "2b", 0, 0, 0.5], ["Te", "8i", 0.2475, 0.2475, 0.1268]], "relaxed_in": "r²SCAN+rVV10", "starting_structure": "a calculated one from the Alexandria database"}, "ground_state": {"method": "r²SCAN+rVV10", "program": "our DFT code", "energy_above_hull_meV_per_atom": 45, "magnetic_order": "none"}, "run_times": {"this_property": ["Our DFT code, r²SCAN+rVV10 single point with Bader charges (8 atoms, 392 k-points): 43 s on 4 vCPUs (AMD EPYC)."]}}